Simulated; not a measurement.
{"formula": "Cs3SbS4", "space_group": "Pnma", "property": "relaxed structure and formation energy", "method": {"name": "r²SCAN+rVV10", "program": "dft", "known_error": "On compounds with a large volume per atom in our tests, it missed measured formation enthalpies by 0.06 eV per atom and volumes by 1.7% on average. Its competing phases and elements may have used one too. Put on one zero, their energies agreed within 0.13 meV per atom in nine of ten, but about one magnetic run in fifty ended in another state."}, "notes": ["A learned potential took the relaxation's first steps, and DFT finished it. No distortion of lower symmetry was looked for, except any that an order of spins or orbitals brings, so the crystal may be unstable against one.", "The values with spin–orbit coupling rest on a further run, with no atom moved. All the others leave it out.", "The hull is built from a list of measured and predicted phases of these elements, in the same method. Most of those were relaxed by a learned potential and then loosely by DFT, which in a few left the potential's cell as it was.", "A label such as Cs1 counts that element's sites, in the structure's order.", "The formation energy is relative to bcc Cs, rhombohedral Sb and orthorhombic S₈.", "The gap in r²SCAN+rVV10 is typically 20 to 30% too narrow, by our tests."], "structure": {"cell": {"a": 9.886, "b": 11.59, "c": 9.983}, "sites": [["Cs", "4c", 0.1503, 0.25, 0.0889], ["Cs", "8d", 0.0461, 0.5403, 0.2973], ["Sb", "4c", 0.2253, 0.25, 0.5208], ["S", "4c", 0.0081, 0.25, 0.4247], ["S", "4c", 0.2026, 0.25, 0.7541], ["S", "8d", 0.1606, 0.5823, 0.9572]], "relaxed_in": "r²SCAN+rVV10", "before_relaxation": {"source": "a measured one from the Crystallography Open Database", "space_group": "Pnma", "cell": {"a": 9.94, "b": 11.667, "c": 9.991}, "sites": [["Cs", "4c", 0.153, 0.25, 0.0876], ["Cs", "8d", 0.0452, 0.5415, 0.2954], ["Sb", "4c", 0.225, 0.25, 0.5188], ["S", "4c", 0.0106, 0.25, 0.4252], ["S", "4c", 0.2033, 0.25, 0.7512], ["S", "8d", 0.1634, 0.5844, 0.9541]]}}, "values": {"formation_energy_eV_per_atom": -1.135, "energy_above_hull_meV_per_atom": 0, "cohesive_energy_eV_per_atom": 3.31, "band_gap_eV": 2.69, "gap_is_direct": true, "least_direct_gap_eV": 2.69, "density_g_per_cm3": 3.77, "volume_Å3_per_atom": 35.74, "magnetic_order": "none", "formation_energy_with_spin_orbit_eV_per_atom": -1.133, "band_gap_with_spin_orbit_eV": 2.69, "least_direct_gap_with_spin_orbit_eV": 2.69, "dimensions_of_bonding": 3, "is_polar": false, "nearest_neighbours_Å": {"Sb–S": 2.34, "Cs–S": 3.38}, "neighbours": {"Cs1": "7 S at 3.38 to 4.07 Å and 2 Cs at 4.09 Å [2 more S at 4.56 Å]", "Cs2": "7 S at 3.49 to 3.73 Å", "Sb": "4 S (3 at 2.34 and 1 at 2.35 Å) [SbS₄ tetrahedron]", "S1": "1 Sb at 2.35 Å and 6 Cs at 3.54 to 3.73 Å", "S2": "1 Sb at 2.34 Å and 5 Cs (1 at 3.38, 2 at 3.49 and 2 at 3.50 Å)", "S3": "1 Sb at 2.34 Å and 5 Cs at 3.56 to 4.07 Å"}, "lowest_mixture_of_other_formulas": [{"formula": "Cs3SbS3", "space_group": "P2_13", "share_of_atoms": 0.656, "formation_energy_eV_per_atom": -1.193, "structure_is_from": "the Materials Project"}, {"formula": "Cs2S5", "space_group": "P2_12_12_1", "share_of_atoms": 0.219, "formation_energy_eV_per_atom": -0.779, "structure_is_from": "the Materials Project"}, {"formula": "CsSbS2", "space_group": "P-1", "share_of_atoms": 0.125, "formation_energy_eV_per_atom": -0.896, "structure_is_by_analogy": true}], "energy_above_that_mixture_meV_per_atom": -70}, "measured": ["Measured at 298 K: a = 9.940 Å, b = 11.667 Å and c = 9.991 Å (So et al., Zeitschrift für Kristallographie - New Crystal Structures 217, 302, 2002; COD 8100727). The relaxed volume is 1.3% smaller. In the measured cell, the relaxed fractional coordinates put every atom within 0.05 Å of its measured place.", "Measured: volume 36.21 Å³/atom (298 K, diffraction)."], "notes_on_the_results": {"notes": ["The CsSbS₂ in the mixture lies 4 meV per atom below a measured form, which is in space group P2_1/c (COD 1530125).", "Learned potentials relaxed some other structures of this formula and put them higher, and DFT didn't calculate them, so one may still be lower. The nearest are in space groups Cmc2_1 and P-42_1c, and are estimated to lie about 25 and 30 meV per atom higher.", "The relaxed crystal is itself among the listed phases, one from the Materials Project, and the Materials Project or the COD lists a sample in its space group.", "No moments survive from a start with parallel spins.", "The band gap is direct, at Γ."]}, "run_times": {"relaxation_and_ground_state": ["The learned potential PET-MAD, first guess at the structure, which DFT may not use (32 atoms): 13 s on 4 vCPUs (AMD EPYC).", "r²SCAN+rVV10 single point (32 atoms, 8 k-points, spin-polarised): 26 s on 16 vCPUs (AMD EPYC).", "r²SCAN+rVV10 single point (32 atoms, 8 k-points): 26 s on 4 vCPUs (AMD EPYC).", "r²SCAN+rVV10 relaxation, 2 runs (32 atoms): 19 s (8 k-points, 6 steps) and 22 s (36 k-points, 2 steps) on 16 vCPUs (AMD EPYC).", "r²SCAN+rVV10 single point with band energies, 2 runs (32 atoms, 8 k-points): 13 s (bands at 4 k-points) and 37 s (bands at 46 k-points) on 16 vCPUs (AMD EPYC).", "r²SCAN+rVV10+SOC single point with band energies (32 atoms, 8 k-points, bands at 11 k-points): 47 s on 16 vCPUs (AMD EPYC).", "Together these used 46 vCPU-minutes."]}}